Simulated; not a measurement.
{"material": "Pt₃In on CdSe(0001)", "family": "metallic compounds on III–V and II–VI semiconductors", "design": {"semiconductor": "CdSe", "face": "(0001)", "contact": "Pt3In"}, "name": "Pt₃In on CdSe(0001)", "semiconductor": "CdSe", "semiconductor_face": "(0001)", "contact": "Pt3In", "contact_structure": "relaxed from COD 9009698", "contact_space_group": "Pm-3m", "spin": "none, so any magnetic order is left out", "terminating_element": null, "segregated_element": null, "method": "Periodic cells of alternating semiconductor and contact, each with two interfaces and its own orientation of the contact, which takes the strain. The learned potential PET-MAD chose each cell's endings and arrangement. Our DFT code then relaxed all but the semiconductor's middle in r²SCAN (PAW, 480 eV). A barrier joins r²SCAN's Fermi level to the bulk's HSE06 band edges through the electrostatic potential in that middle, with spin–orbit coupling in the valence edge. It is the named face's, and the interface energy is the mean of that face's and the opposite one's. The interface energy is against the bulk semiconductor and the strained contact, whose strain energy is the learned potential's, at the chemical potentials given, which are in the middle of any range that is left free, and against the pure element for any added atoms. That with no reservoir has each cell at the potentials that favour it least, of those that the two crystals allow. A relaxation has settled once its forces are under 0.12 eV/Å and the next step promises under 0.03 eV, or once they are under 0.35 eV/Å and two steps have gained under 0.03 eV.", "check_against_measurements": {"summary": "This method failed its comparison with measurements on such contacts. Against 47 published barriers of cleanly laid contacts on III–V crystals, nearly all pure metals and two on an antimony-covered face, it was 0.30 eV off (root mean square), and 0.19 eV too low on average. The difference between two contacts on one crystal was 0.22 eV off, which is worse than the 0.17 eV of predicting none, though the difference between two semiconductors under one metal did beat that. These compounds, the ordered alloys and interface energies are unchecked. So these values are this method's, and aren't known to be a real contact's.", "properties": {}}, "notes": ["with one cell, the barrier is that of the arrangement found, and another search could give a different one", "on this polar face the barrier is rough, as the potential's slope in the semiconductor's middle is followed in a straight line to the face", "every interface is clean and at 0 K; the search lets the outer 3 to 4 Å of each crystal mix, which for a reactive metal can take up most or all of the contact, as that may be only 11 Å thick", "the search is short and can miss the lowest arrangement, and the barriers have no image lowering or band bending", "the k-mesh is shifted to leave out the zone's centre, so states at a band's very edge aren't sampled; a negative barrier means that the Fermi level lies in the band, and its size is rough", "VASP supplied the band edges' small steps from the k-mesh to the true extrema, and the spin–orbit shift", "the search could add or remove outer atoms, so the element that meets the contact needn't be the one that usually ends this face", "the comparison with measurements above has no II–VI crystal; in a separate one, electron barriers on ZnS, ZnTe and CdTe were nearly 0.4 eV too low"], "caution": "Some of these results are doubtful; see the notes after them.", "electron_barrier_eV": -0.2, "hole_barrier_eV": 1.62, "hse06_band_gap_eV": 1.41, "interface_energy_J_per_m2": 0.86, "interface_energy_with_no_reservoir_J_per_m2": 1.36, "values_are": "means over the cells", "cells_without_a_result": 0, "barrier_standard_error_eV": 0.14, "barrier_standard_error_is": "from the 0.14 eV by which such a contact's cells usually scatter", "chemical_potentials_against_the_elements_eV": {"Cd": -0.76, "Se": -0.76, "Pt": -0.29, "In": -0.87}, "cells": [{"contact_face": "(111)", "contact_strains_percent": [1.3, 1.3], "area_angstrom2": 114.5, "formula": "Cd56In26Pt72Se49", "electron_barrier_eV": -0.2, "hole_barrier_eV": 1.62, "interface_energy_J_per_m2": 0.86, "rough_electron_barrier_at_the_opposite_face_eV": -0.26, "depth_of_the_deepest_atom_whose_bonding_differs_from_the_bulks_angstrom": 4.2, "k_mesh": [4, 4, 1], "largest_force_eV_per_angstrom": 0.038, "relaxation_settled": true, "thickest_mixed_layer_angstrom": 0.3, "contact_atoms": 98, "contact_atoms_over_3.6_angstrom_from_the_semiconductors": 70, "structure_from_the_learned_potential": {"lattice_angstrom": [[-2.173, 11.292, 0.0], [-8.692, -7.528, 0.0], [-0.713, 0.904, 41.202]], "species": ["In", "In", "In", "In", "Pt", "Pt", "Pt", "Pt", "Pt", "Pt", "Pt", "Pt", "Pt", "Pt", "Pt", "Pt", "Pt", "Pt", "Pt", "Pt", "Pt", "Pt", "Pt", "Pt", "In", "Pt", "Pt", "Pt", "Pt", "In", "In", "In", "In", "Cd", "Cd", "Cd", "Cd", "Cd", "Cd", "Cd", "Se", "Se", "Se", "Se", "Se", "Se", "Se", "Cd", "Cd", "Cd", "Cd", "Cd", "Cd", "Cd", "Se", "Se", "Se", "Se", "Se", "Se", "Se", "Cd", "Cd", "Cd", "Cd", "Cd", "Cd", "Cd", "Se", "Se", "Se", "Se", "Se", "Se", "Se", "Cd", "Cd", "Cd", "Cd", "Cd", "Cd", "Cd", "Se", "Se", "Se", "Se", "Se", "Se", "Se", "Cd", "Cd", "Cd", "Cd", "Cd", "Cd", "Cd", "Se", "Se", "Se", "Se", "Se", "Se", "Se", "Cd", "Cd", "Cd", "Cd", "Cd", "Cd", "Cd", "Se", "Se", "Se", "Se", "Se", "Se", "Se", "Cd", "Cd", "Cd", "Cd", "Cd", "Cd", "Cd", "Se", "Se", "Se", "Cd", "Se", "Se", "Se", "Cd", "Cd", "In", "Cd", "Cd", "Cd", "Cd", "Se", "Pt", "In", "Pt", "In", "Pt", "Pt", "In", "In", "Pt", "Pt", "Pt", "Pt", "Pt", "Pt", "Pt", "Pt", "Pt", "Pt", "Pt", "Pt", "Pt", "Pt", "Pt", "Pt", "Pt", "In", "Pt", "Pt", "Pt", "In", "In", "In", "Pt", "Pt", "Pt", "Pt", "In", "In", "In", "In", "Pt", "Pt", "Pt", "Pt", "Pt", "Pt", "Pt", "Pt", "Pt", "Pt", "Pt", "Pt", "In", "In", "In", "In", "Pt", "Pt", "Pt", "Pt", "Pt", "Pt", "Pt", "Pt"], "cartesian_positions_angstrom": [[-2.545, 1.07, -16.237], [-7.958, 2.938, -16.24], [-6.913, -2.699, -16.234], [-3.605, 6.742, -16.23], [-6.338, 7.666, -16.261], [-8.528, 5.766, -16.261], [-5.783, 4.834, -16.254], [-4.725, -0.835, -16.251], [-5.26, 2.016, -16.249], [-4.17, 9.544, -16.247], [-9.071, -4.59, -16.235], [-3.094, 3.902, -16.235], [-10.675, 3.893, -16.238], [-10.122, 1.067, -16.241], [-7.446, 0.113, -16.237], [-9.606, -1.746, -16.229], [-5.802, -3.977, -13.961], [-5.255, 6.436, -13.956], [-4.191, 0.715, -13.95], [-7.396, 4.528, -13.951], [-1.437, -0.165, -13.921], [-2.051, 2.626, -13.898], [-6.354, -1.165, -13.91], [-6.844, 1.645, -13.909], [-3.616, -2.053, -13.933], [-2.56, 5.483, -13.896], [-3.033, 8.368, -13.901], [-9.548, 2.663, -13.906], [-8.582, -3.043, -13.896], [-4.708, 3.569, -13.921], [-7.989, -5.831, -13.919], [-9.062, -0.19, -13.876], [-6.85, 6.093, -11.828], [-3.643, 6.86, -11.748], [-6.958, -2.773, -11.747], [-1.54, 4.211, -11.729], [-2.629, 0.992, -11.716], [-7.811, 2.922, -11.729], [-2.441, 9.966, -11.721], [-5.855, 0.333, -11.713], [-4.293, 0.072, -9.451], [-8.634, 0.033, -9.63], [-6.615, 3.717, -9.377], [-2.191, 11.24, -9.36], [-6.542, -3.67, -9.257], [-4.274, 7.454, -9.237], [-2.168, 3.792, -9.221], [-8.684, -5.024, -8.403], [-1.958, 6.358, -8.38], [-6.615, -1.135, -8.376], [-8.737, 2.377, -8.37], [-2.156, -1.299, -8.39], [-4.428, 2.529, -8.4], [-6.526, 6.24, -8.419], [-8.692, -5.018, -5.757], [-2.173, 6.273, -5.757], [-6.519, -1.255, -5.757], [-8.692, 2.509, -5.757], [-2.173, -1.255, -5.757], [-4.346, 2.509, -5.757], [-6.519, 6.273, -5.757], [-6.519, -3.764, -4.877], [-8.692, 0.0, -4.877], [-4.346, 0.0, -4.877], [-6.519, 3.764, -4.877], [0.0, 0.0, -4.877], [-2.173, 3.764, -4.877], [-4.346, 7.528, -4.877], [-6.519, -3.764, -2.212], [-8.692, 0.0, -2.212], [-4.346, 0.0, -2.212], [-6.519, 3.764, -2.212], [0.0, 0.0, -2.212], [-2.173, 3.764, -2.212], [-4.346, 7.528, -2.212], [-8.692, -5.018, -1.332], [-2.173, 6.273, -1.332], [-6.519, -1.255, -1.332], [-8.692, 2.509, -1.332], [-2.173, -1.255, -1.332], [-4.346, 2.509, -1.332], [-6.519, 6.273, -1.332], [-8.692, -5.018, 1.332], [-2.173, 6.273, 1.332], [-6.519, -1.255, 1.332], [-8.692, 2.509, 1.332], [-2.173, -1.255, 1.332], [-4.346, 2.509, 1.332], [-6.519, 6.273, 1.332], [-6.519, -3.764, 2.212], [-8.692, 0.0, 2.212], [-4.346, 0.0, 2.212], [-6.519, 3.764, 2.212], [0.0, 0.0, 2.212], [-2.173, 3.764, 2.212], [-4.346, 7.528, 2.212], [-6.519, -3.764, 4.877], [-8.692, 0.0, 4.877], [-4.346, 0.0, 4.877], [-6.519, 3.764, 4.877], [0.0, 0.0, 4.877], [-2.173, 3.764, 4.877], [-4.346, 7.528, 4.877], [-8.692, -5.018, 5.757], [-2.173, 6.273, 5.757], [-6.519, -1.255, 5.757], [-8.692, 2.509, 5.757], [-2.173, -1.255, 5.757], [-4.346, 2.509, 5.757], [-6.519, 6.273, 5.757], [-8.693, -5.052, 8.499], [-2.186, 6.126, 8.434], [-6.549, -1.303, 8.426], [-8.703, 2.56, 8.413], [-2.062, -1.204, 8.431], [-4.296, 2.51, 8.416], [-6.64, 6.36, 8.43], [-4.347, 7.52, 8.683], [-8.754, 0.024, 9.044], [-6.466, 3.818, 9.098], [-4.339, -0.051, 9.109], [-10.778, 3.792, 9.571], [-6.646, -3.729, 9.575], [-2.15, 3.623, 9.577], [-8.718, -0.068, 11.759], [-6.593, 3.884, 11.78], [-4.239, 0.055, 11.791], [-6.496, 1.306, 11.911], [-2.165, 3.892, 12.181], [-2.243, 11.171, 12.187], [-6.46, -3.802, 12.19], [-4.718, -1.945, 13.424], [-4.637, 4.493, 13.427], [-10.091, 1.361, 13.479], [-8.718, -4.932, 13.509], [-8.57, 4.174, 13.548], [-3.134, 1.745, 13.564], [-7.823, -1.851, 13.561], [-4.397, 7.592, 13.82], [-2.69, 8.06, 15.653], [-6.492, 1.347, 15.705], [-4.775, 5.985, 15.728], [-2.115, 5.086, 15.767], [-9.12, 2.324, 15.742], [-3.338, -2.461, 15.742], [-1.1, -0.463, 15.784], [-5.477, -4.326, 15.788], [-6.038, -1.452, 15.782], [-4.331, 3.147, 15.79], [-8.72, -0.496, 15.778], [-7.594, -6.144, 15.81], [-1.604, 2.26, 15.815], [-6.986, 4.205, 15.805], [-3.825, 0.34, 15.808], [-8.185, -3.363, 15.829], [-2.156, 9.512, 18.046], [-1.668, 6.704, 18.055], [-3.794, 4.789, 18.074], [-6.469, 5.771, 18.079], [-2.712, -0.894, 18.078], [-4.895, -2.726, 18.085], [-8.129, 1.061, 18.084], [-5.455, 0.096, 18.102], [-5.962, 2.897, 18.102], [-4.328, 7.626, 18.056], [-1.11, 3.851, 18.132], [-7.051, -4.588, 18.135], [-0.52, 1.018, 18.138], [-8.663, 3.882, 18.077], [-7.633, -1.77, 18.086], [-3.248, 1.943, 18.093], [-4.888, 1.662, 20.392], [-9.244, -2.089, 20.375], [-5.966, 7.316, 20.38], [-10.308, 3.524, 20.381], [-4.342, -1.158, 20.375], [-8.69, -4.924, 20.395], [-5.424, 4.491, 20.373], [-9.775, 0.722, 20.356], [-2.174, 0.703, 20.382], [-6.51, -3.028, 20.388], [-3.258, 6.367, 20.376], [-7.597, 2.604, 20.385], [-2.728, 3.543, 20.39], [-7.064, -0.217, 20.39], [-3.789, 9.183, 20.376], [-8.13, 5.425, 20.379], [-5.978, -1.477, 22.668], [-1.63, 2.279, 22.67], [-7.054, 4.175, 22.662], [-2.706, 7.935, 22.662], [-5.427, -4.296, 22.666], [-1.076, -0.536, 22.675], [-6.518, 1.349, 22.68], [-2.17, 5.113, 22.68], [-3.248, -2.415, 22.662], [-7.598, -6.189, 22.663], [-4.339, 3.232, 22.673], [-8.694, -0.537, 22.664], [-3.802, 0.405, 22.67], [-8.154, -3.357, 22.666], [-4.877, 6.058, 22.67], [-9.224, 2.28, 22.663]]}, "structure_relaxed_in_r2scan": {"lattice_angstrom": [[-2.173, 11.292, 0.0], [-8.692, -7.528, 0.0], [-0.711, 0.906, 41.203]], "species": ["In", "In", "In", "In", "Pt", "Pt", "Pt", "Pt", "Pt", "Pt", "Pt", "Pt", "Pt", "Pt", "Pt", "Pt", "Pt", "Pt", "Pt", "Pt", "Pt", "Pt", "Pt", "Pt", "In", "Pt", "Pt", "Pt", "Pt", "In", "In", "In", "In", "Cd", "Cd", "Cd", "Cd", "Cd", "Cd", "Cd", "Se", "Se", "Se", "Se", "Se", "Se", "Se", "Cd", "Cd", "Cd", "Cd", "Cd", "Cd", "Cd", "Se", "Se", "Se", "Se", "Se", "Se", "Se", "Cd", "Cd", "Cd", "Cd", "Cd", "Cd", "Cd", "Se", "Se", "Se", "Se", "Se", "Se", "Se", "Cd", "Cd", "Cd", "Cd", "Cd", "Cd", "Cd", "Se", "Se", "Se", "Se", "Se", "Se", "Se", "Cd", "Cd", "Cd", "Cd", "Cd", "Cd", "Cd", "Se", "Se", "Se", "Se", "Se", "Se", "Se", "Cd", "Cd", "Cd", "Cd", "Cd", "Cd", "Cd", "Se", "Se", "Se", "Se", "Se", "Se", "Se", "Cd", "Cd", "Cd", "Cd", "Cd", "Cd", "Cd", "Se", "Se", "Se", "Cd", "Se", "Se", "Se", "Cd", "Cd", "In", "Cd", "Cd", "Cd", "Cd", "Se", "Pt", "In", "Pt", "In", "Pt", "Pt", "In", "In", "Pt", "Pt", "Pt", "Pt", "Pt", "Pt", "Pt", "Pt", "Pt", "Pt", "Pt", "Pt", "Pt", "Pt", "Pt", "Pt", "Pt", "In", "Pt", "Pt", "Pt", "In", "In", "In", "Pt", "Pt", "Pt", "Pt", "In", "In", "In", "In", "Pt", "Pt", "Pt", "Pt", "Pt", "Pt", "Pt", "Pt", "Pt", "Pt", "Pt", "Pt", "In", "In", "In", "In", "Pt", "Pt", "Pt", "Pt", "Pt", "Pt", "Pt", "Pt"], "cartesian_positions_angstrom": [[-2.545, 1.082, -16.256], [-7.954, 2.94, -16.26], [-6.923, -2.685, -16.251], [-3.597, 6.756, -16.253], [-6.342, 7.668, -16.278], [-8.524, 5.776, -16.272], [-5.785, 4.849, -16.27], [-4.724, -0.82, -16.256], [-5.257, 2.021, -16.27], [-4.172, 9.556, -16.255], [-9.077, -4.573, -16.24], [-3.086, 3.921, -16.242], [-10.677, 3.896, -16.254], [-10.123, 1.084, -16.263], [-7.437, 0.124, -16.26], [-9.608, -1.737, -16.259], [-5.811, -3.963, -13.994], [-5.249, 6.444, -13.992], [-4.183, 0.729, -13.965], [-7.398, 4.536, -13.99], [-1.441, -0.148, -13.943], [-2.06, 2.624, -13.915], [-6.352, -1.172, -13.926], [-6.844, 1.654, -13.938], [-3.616, -2.054, -13.925], [-2.576, 5.508, -13.91], [-3.028, 8.376, -13.921], [-9.524, 2.678, -13.924], [-8.582, -3.032, -13.91], [-4.71, 3.576, -13.921], [-7.989, -5.823, -13.914], [-9.062, -0.189, -13.902], [-6.855, 6.112, -11.869], [-3.664, 6.887, -11.765], [-6.957, -2.773, -11.76], [-1.532, 4.24, -11.759], [-2.613, 1.004, -11.741], [-7.763, 2.952, -11.756], [-2.418, 9.98, -11.757], [-5.88, 0.346, -11.745], [-4.308, 0.058, -9.442], [-8.657, 0.009, -9.576], [-6.629, 3.7, -9.324], [-2.198, 11.232, -9.354], [-6.548, -3.666, -9.235], [-4.289, 7.45, -9.224], [-2.169, 3.774, -9.241], [-8.682, -5.037, -8.425], [-1.992, 6.333, -8.392], [-6.594, -1.126, -8.388], [-8.754, 2.365, -8.382], [-2.178, -1.298, -8.411], [-4.425, 2.521, -8.423], [-6.545, 6.235, -8.44], [-8.692, -5.018, -5.757], [-2.173, 6.273, -5.757], [-6.519, -1.255, -5.757], [-8.692, 2.509, -5.757], [-2.173, -1.255, -5.757], [-4.346, 2.509, -5.757], [-6.519, 6.273, -5.757], [-6.519, -3.764, -4.877], [-8.692, 0.0, -4.877], [-4.346, 0.0, -4.877], [-6.519, 3.764, -4.877], [0.0, 0.0, -4.877], [-2.173, 3.764, -4.877], [-4.346, 7.528, -4.877], [-6.519, -3.764, -2.212], [-8.692, 0.0, -2.212], [-4.346, 0.0, -2.212], [-6.519, 3.764, -2.212], [0.0, 0.0, -2.212], [-2.173, 3.764, -2.212], [-4.346, 7.528, -2.212], [-8.692, -5.018, -1.332], [-2.173, 6.273, -1.332], [-6.519, -1.255, -1.332], [-8.692, 2.509, -1.332], [-2.173, -1.255, -1.332], [-4.346, 2.509, -1.332], [-6.519, 6.273, -1.332], [-8.692, -5.018, 1.332], [-2.173, 6.273, 1.332], [-6.519, -1.255, 1.332], [-8.692, 2.509, 1.332], [-2.173, -1.255, 1.332], [-4.346, 2.509, 1.332], [-6.519, 6.273, 1.332], [-6.519, -3.764, 2.212], [-8.692, 0.0, 2.212], [-4.346, 0.0, 2.212], [-6.519, 3.764, 2.212], [0.0, 0.0, 2.212], [-2.173, 3.764, 2.212], [-4.346, 7.528, 2.212], [-6.519, -3.764, 4.877], [-8.692, 0.0, 4.877], [-4.346, 0.0, 4.877], [-6.519, 3.764, 4.877], [0.0, 0.0, 4.877], [-2.173, 3.764, 4.877], [-4.346, 7.528, 4.877], [-8.692, -5.018, 5.757], [-2.173, 6.273, 5.757], [-6.519, -1.255, 5.757], [-8.692, 2.509, 5.757], [-2.173, -1.255, 5.757], [-4.346, 2.509, 5.757], [-6.519, 6.273, 5.757], [-8.694, -5.052, 8.463], [-2.184, 6.137, 8.418], [-6.552, -1.303, 8.405], [-8.7, 2.561, 8.396], [-2.074, -1.204, 8.416], [-4.301, 2.505, 8.4], [-6.636, 6.351, 8.415], [-4.349, 7.52, 8.669], [-8.746, 0.027, 9.079], [-6.469, 3.812, 9.133], [-4.348, -0.049, 9.142], [-10.775, 3.8, 9.565], [-6.657, -3.73, 9.572], [-2.149, 3.618, 9.563], [-8.721, -0.051, 11.762], [-6.553, 3.889, 11.79], [-4.251, 0.033, 11.795], [-6.497, 1.309, 11.981], [-2.15, 3.875, 12.143], [-2.229, 11.175, 12.156], [-6.465, -3.815, 12.159], [-4.7, -1.977, 13.452], [-4.593, 4.534, 13.456], [-10.128, 1.343, 13.518], [-8.714, -4.932, 13.548], [-8.555, 4.18, 13.542], [-3.125, 1.728, 13.562], [-7.832, -1.856, 13.558], [-4.393, 7.595, 13.807], [-2.713, 8.016, 15.678], [-6.499, 1.343, 15.708], [-4.823, 6.01, 15.74], [-2.123, 5.098, 15.78], [-9.126, 2.36, 15.735], [-3.307, -2.437, 15.754], [-1.096, -0.473, 15.79], [-5.464, -4.32, 15.804], [-6.051, -1.463, 15.778], [-4.32, 3.14, 15.79], [-8.712, -0.493, 15.784], [-7.566, -6.157, 15.813], [-1.634, 2.249, 15.817], [-6.994, 4.185, 15.822], [-3.828, 0.357, 15.83], [-8.179, -3.331, 15.831], [-2.152, 9.514, 18.062], [-1.658, 6.7, 18.074], [-3.8, 4.781, 18.086], [-6.478, 5.758, 18.096], [-2.715, -0.893, 18.093], [-4.906, -2.724, 18.1], [-8.136, 1.054, 18.087], [-5.463, 0.078, 18.102], [-5.954, 2.892, 18.102], [-4.333, 7.619, 18.07], [-1.105, 3.839, 18.131], [-7.062, -4.597, 18.14], [-0.518, 1.027, 18.139], [-8.663, 3.873, 18.107], [-7.638, -1.777, 18.113], [-3.251, 1.936, 18.119], [-4.893, 1.66, 20.393], [-9.249, -2.095, 20.385], [-5.972, 7.31, 20.392], [-10.309, 3.53, 20.386], [-4.344, -1.161, 20.368], [-8.693, -4.924, 20.396], [-5.421, 4.489, 20.364], [-9.775, 0.72, 20.343], [-2.173, 0.699, 20.391], [-6.518, -3.031, 20.401], [-3.254, 6.364, 20.383], [-7.593, 2.595, 20.385], [-2.72, 3.539, 20.388], [-7.053, -0.212, 20.392], [-3.792, 9.193, 20.378], [-8.134, 5.432, 20.389], [-5.971, -1.462, 22.669], [-1.627, 2.289, 22.668], [-7.042, 4.182, 22.649], [-2.696, 7.952, 22.643], [-5.43, -4.289, 22.669], [-1.074, -0.528, 22.676], [-6.514, 1.354, 22.682], [-2.166, 5.116, 22.679], [-3.25, -2.396, 22.655], [-7.596, -6.179, 22.661], [-4.334, 3.248, 22.661], [-8.694, -0.516, 22.645], [-3.802, 0.411, 22.66], [-8.157, -3.351, 22.67], [-4.874, 6.064, 22.664], [-9.224, 2.285, 22.644]]}}], "notes_on_the_results": {"notes": ["at electron barriers under 0.16 eV the Fermi level is inside r²SCAN's own conduction band, whose electrons may hold the barrier up", "the search could add or remove atoms at the chemical potentials given, as if from a reservoir, and the interface energy includes what that gained; had the two crystals been their only source, with pure elements left over, the same cells would give 1.36 J/m², or less if those elements reacted in turn", "the calculated gap is 0.2 to 0.4 eV narrower than the measured one"]}, "run_times": ["structure search with the learned potential PET-MAD, 4 runs (113 to 223 atoms): 440 to 819 s each on 16 vCPUs (Intel Xeon).", "r²SCAN relaxation in our DFT code (203 atoms): 313 s on 60 vCPUs (AMD EPYC).", "r²SCAN single point in our DFT code (203 atoms): 3,732 s on 60 vCPUs (AMD EPYC)."]}